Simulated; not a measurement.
{"formula": "TiRhAl", "space_group": "P-62m", "property": "Bader charges", "method": {"name": "r²SCAN, with Bader's analysis of the density", "program": "our DFT code", "known_error": "In our tests on over 100 crystals, our DFT code's and VASP's mean charges of an element differed by 0.01 e in the median, and by about 0.3 e at most, in perchlorates, where our DFT code's match a calculation with all the electrons."}, "notes": ["Sites are numbered by element in the order of the structure's list, and are given only where an element's atoms differ by 0.05 e or more.", "A Bader charge is not an oxidation state: in a salt it's usually smaller, and in an alloy it also counts how the atoms share the space.", "Our own script averages the atoms' charges, and gives any maximum of the density on a bond between two like atoms of a non-metal or metalloid to those atoms.", "Electrons between the atoms, as in an electride, count as an atom's unless the density has a maximum there."], "values": {"mean_charges_e": {"Ti": 1.38, "Rh": -2.81, "Al": 1.43}, "charges_of_unlike_sites_e": {"Rh1": -3.21, "Rh2": -2.6}, "mean_basin_volumes_Å3": {"Ti": 10.3, "Rh": 26.1, "Al": 8.5}}, "structure": {"cell": {"a": 7.248, "c": 2.96}, "sites": [["Ti", "3f", 0.3841, 0, 0], ["Rh", "1a", 0, 0, 0], ["Rh", "2d", "1/3", "2/3", 0.5], ["Al", "3g", 0.7165, 0, 0.5]], "relaxed_in": "r²SCAN", "starting_structure": "a calculated one from the Open Quantum Materials Database"}, "ground_state": {"method": "r²SCAN", "program": "our DFT code", "energy_above_hull_meV_per_atom": 57, "magnetic_order": "none"}, "run_times": {"this_property": ["Our DFT code, r²SCAN single point with Bader charges (9 atoms, 833 k-points): 58 s on 4 vCPUs (Intel Xeon)."]}}